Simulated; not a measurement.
{"formula": "Ti6CSb", "space_group": "R-3", "property": "relaxed structure and formation energy", "method": {"name": "r²SCAN", "program": "dft", "known_error": "On alloys and other crystals with few anions or none in our tests, it missed measured formation enthalpies by 0.05 eV per atom and volumes by 1.5% on average. Its competing phases and elements may have used any of our builds. Put on one zero, their energies agreed within 0.13 meV per atom in nine of ten, but about one magnetic run in fifty ended in another state."}, "notes": ["A learned potential took the relaxation's first steps, and DFT finished it. No distortion of lower symmetry was looked for, except any that an order of spins or orbitals brings, so the crystal may be unstable against one.", "The values with spin–orbit coupling rest on a further run, with no atom moved. All the others leave it out.", "The hull is built from a list of measured and predicted phases of these elements, in the same method. Most of those were relaxed by a learned potential and then loosely by DFT, which in a few left the potential's cell as it was.", "In our tests the cohesive energies of 22 transition metals missed by 0.4 eV per atom on average, and a compound carries its elements' errors in proportion.", "The states at the Fermi level are averaged over about 0.1 eV.", "The formation energy is relative to ω-Ti (lower in r²SCAN than its usual form), graphite and rhombohedral Sb.", "Our list of phases has no other structure of this formula, so none was compared."], "values": {"formation_energy_eV_per_atom": -0.461, "energy_above_hull_meV_per_atom": 43, "cohesive_energy_eV_per_atom": 5.24, "band_gap_eV": 0.0, "states_at_fermi_level_per_eV_per_atom": 0.53, "unenhanced_sommerfeld_coefficient_mJ_per_K2_per_mol_of_atoms": 1.24, "density_g_per_cm3": 5.38, "volume_Å3_per_atom": 16.24, "magnetic_order": "none", "formation_energy_with_spin_orbit_eV_per_atom": -0.46, "band_gap_with_spin_orbit_eV": 0.0, "states_at_fermi_level_with_spin_orbit_per_eV_per_atom": 0.53, "dimensions_of_bonding": 3, "is_polar": false, "nearest_neighbours_Å": {"Ti–C": 2.09, "Ti–Sb": 2.87}, "neighbours": {"Ti": "1 C at 2.09 Å, 9 Ti at 2.80 to 3.12 Å and 2 Sb at 2.87 and 3.01 Å", "C": "6 Ti at 2.09 Å [CTi₆ octahedron, angles 84 to 96°]", "Sb": "12 Ti (6 at 2.87 and 6 at 3.01 Å)"}, "lowest_mixture_of_other_formulas": [{"formula": "Ti3Sb", "space_group": "Pm-3n", "share_of_atoms": 0.5, "formation_energy_eV_per_atom": -0.444, "structure_is_from": "the Materials Project"}, {"formula": "Ti3C2", "space_group": "Fddd", "share_of_atoms": 0.312, "formation_energy_eV_per_atom": -0.903, "structure_is_from": "Alexandria"}, {"formula": "Ti", "share_of_atoms": 0.188}], "energy_above_that_mixture_meV_per_atom": 43}, "structure": {"cell": {"a": 8.005, "c": 7.022}, "sites": [["Ti", "18f", 0.0791, 0.5046, 0.8209], ["C", "3a", 0, 0, 0], ["Sb", "3b", 0, 0, 0.5]], "relaxed_in": "r²SCAN", "before_relaxation": {"source": "a calculated one from the Alexandria database", "space_group": "R-3", "cell": {"a": 8.026, "c": 7.051}, "sites": [["Ti", "18f", 0.0796, 0.5025, 0.8213], ["C", "3a", 0, 0, 0], ["Sb", "3b", 0, 0, 0.5]]}}, "notes_on_the_results": {"notes": ["No lower state came from starting with parallel spins."]}, "run_times": {"relaxation_and_ground_state": ["The learned potential PET-MAD, first guess at the structure, which DFT may not use (8 atoms): 9 s on 4 vCPUs (AMD EPYC).", "r²SCAN single point, 5 runs (8 atoms): from 11 s (275 k-points, light settings) to 24 s (756 k-points) on 4 vCPUs (Intel Xeon), summing to 98 s.", "r²SCAN relaxation (8 atoms, 7×7×7 k-mesh, 6 steps): 6 s on 16 vCPUs (Intel Xeon).", "r²SCAN single point with band energies (8 atoms, 325 k-points, bands at 266 k-points): 11 s on 16 vCPUs (AMD EPYC).", "r²SCAN single point with density of states (8 atoms, 160 k-points, 1,280-point k-mesh for the density of states): 9 s on 16 vCPUs (Intel Xeon).", "r²SCAN+SOC single point with density of states (8 atoms, 160 k-points, 1,280-point k-mesh for the density of states): 44 s on 16 vCPUs (Intel Xeon).", "Together these used 26 vCPU-minutes."]}}